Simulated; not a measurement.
{"formula": "Ac3SbN2", "space_group": "Cmcm", "property": "relaxed structure and formation energy", "method": {"name": "r²SCAN+rVV10", "program": "dft", "known_error": "On compounds with a large volume per atom in our tests, it missed measured formation enthalpies by 0.06 eV per atom and volumes by 1.7% on average."}, "notes": ["The values with spin–orbit coupling rest on a further run, with no atom moved. All the others leave it out.", "The hull is built from a list of measured and predicted phases of these elements, in the same method. Most of those were relaxed by a learned potential and then loosely by DFT, which in a few left the potential's cell as it was.", "A label such as Ac1 counts that element's sites, in the structure's order.", "The formation energy is relative to fcc Ac, rhombohedral Sb and N₂ molecules.", "Our list of phases has no other structure of this formula, so none was compared.", "Actinium has no stable isotope, so this crystal is radioactive.", "The gap in r²SCAN+rVV10 is typically 20 to 30% too narrow, by our tests.", "With spin–orbit coupling a gap in r²SCAN+rVV10 is usually too narrow, so it needn't be nearer the real one than the gap without."], "structure": {"cell": {"a": 9.869, "b": 11.754, "c": 6.148}, "sites": [["Ac", "4c", 0, 0.1015, 0.25], ["Ac", "8g", 0.2163, 0.3944, 0.25], ["Sb", "4c", 0, 0.6813, 0.25], ["N", "8e", 0.1592, 0, 0]], "relaxed_in": "r²SCAN+rVV10", "before_relaxation": {"source": "a calculated one from the Alexandria database", "space_group": "Cmcm", "cell": {"a": 9.95, "b": 11.98, "c": 6.179}, "sites": [["Ac", "4c", 0, 0.0996, 0.25], ["Ac", "8g", 0.2178, 0.3957, 0.25], ["Sb", "4c", 0, 0.6833, 0.25], ["N", "8e", 0.1589, 0, 0]]}}, "values": {"formation_energy_eV_per_atom": -1.371, "energy_above_hull_meV_per_atom": 32, "cohesive_energy_eV_per_atom": 5.35, "band_gap_eV": 1.25, "gap_is_direct": false, "least_direct_gap_eV": 1.33, "density_g_per_cm3": 7.74, "volume_Å3_per_atom": 29.71, "magnetic_order": "none", "formation_energy_with_spin_orbit_eV_per_atom": -1.37, "band_gap_with_spin_orbit_eV": 1.14, "least_direct_gap_with_spin_orbit_eV": 1.21, "dimensions_of_bonding": 3, "is_polar": false, "nearest_neighbours_Å": {"Ac–N": 2.33, "Ac–Sb": 3.76}, "neighbours": {"Ac1": "4 N at 2.50 Å, 10 Ac at 3.71 to 4.16 Å and 2 Sb at 4.00 Å", "Ac2": "2 N at 2.33 Å (83° apart), 7 Ac at 3.71 to 4.27 Å and 4 Sb (1 at 3.76, 2 at 3.85 and 1 at 3.99 Å)", "Sb": "10 Ac at 3.76 to 4.00 Å", "N": "4 Ac (2 at 2.33 and 2 at 2.50 Å) [NAc₄ tetrahedron, angles 100 to 119°]"}, "lowest_mixture_of_other_formulas": [{"formula": "AcN", "space_group": "Fm-3m", "share_of_atoms": 0.667, "formation_energy_eV_per_atom": -1.354, "structure_is_by_analogy": true}, {"formula": "AcSb", "space_group": "Fm-3m", "share_of_atoms": 0.333, "formation_energy_eV_per_atom": -1.499, "structure_is_by_analogy": true}], "energy_above_that_mixture_meV_per_atom": 32}, "notes_on_the_results": {"notes": ["DFT reaches this structure both by itself and after a learned potential has taken the relaxation's first steps. No distortion of lower symmetry was looked for, except any that an order of spins or orbitals brings, so the crystal may be unstable against one.", "Through its 4 N, Ac1 shares edges with 4 Ac, and corners with 4 Ac (Ac–N–Ac 119°). Through its 2 N, Ac2 shares an edge with 1 Ac, and corners with 4 Ac (Ac–N–Ac 116 to 119°). That count leaves out Sb.", "No moments survive from a start with parallel spins.", "The band gap is indirect, from the zone-boundary point k = (0.5, 0.5, 0) to Γ. The least direct gap lies at Γ. Here k is in the reciprocal axes of the conventional cell."]}, "run_times": {"relaxation_and_ground_state": ["The learned potential PET-MAD, first guess at the structure, which DFT may not use (12 atoms): 9 s on 4 vCPUs (Intel Xeon).", "r²SCAN+rVV10 single point, 4 runs (12 atoms): from 48 s (16 k-points) to 1.9 min (32 k-points, spin-polarised) on 4 vCPUs (Intel Xeon), summing to 5.6 min.", "r²SCAN+rVV10 relaxation, 2 runs (12 atoms, 32 k-points): 19 s (2 steps) and 2.5 min (13 steps) on 16 vCPUs (Intel Xeon).", "r²SCAN+rVV10 relaxation (12 atoms, 16 k-points, 5 steps): 3.1 min on 4 vCPUs (Intel Xeon).", "r²SCAN+rVV10 single point with band energies (12 atoms, 32 k-points, bands at 56 k-points): 24 s on 16 vCPUs (Intel Xeon).", "r²SCAN+rVV10 single point with band energies, 2 runs (12 atoms, 32 k-points): 59 s (bands at 10 k-points) and 62 s (bands at 26 k-points) on 4 vCPUs (Intel Xeon).", "r²SCAN+rVV10+SOC single point with band energies, 2 runs (12 atoms, 16 k-points): 97 s (bands at 9 k-points) and 7.3 min (with a search for the band edges over many further k-points) on 16 vCPUs (Intel Xeon).", "Together these used 4.0 vCPU-hours."]}}